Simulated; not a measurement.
{"formula": "Cs3Cd2SnF9", "space_group": "P-3m1", "property": "band gap", "method": {"name": "HSE06, without phonons or spin–orbit coupling, but for the values that name the coupling", "program": "dft", "known_error": "In our tests on 31 oxides and halides of Zn, Cd, Ga, In, Ge, Sn or Sb, HSE06's gap was nearly always narrower than the measured one, by 0.55 eV on average."}, "notes": ["The change that spin–orbit coupling makes to the gap is from HSE06 made self-consistent with it."], "values": {"band_gap_eV": 3.7, "gap_type": "indirect", "valence_top_at": "H", "conduction_bottom_at": "A", "least_direct_gap_eV": 4.58, "least_direct_gap_at": "A", "band_gap_with_spin_orbit_eV": 3.68, "least_direct_gap_with_spin_orbit_eV": 4.57}, "structure": {"cell": {"a": 6.445, "c": 7.91}, "sites": [["Cs", "1a", 0, 0, 0], ["Cs", "2d", "1/3", "2/3", 0.3297], ["Cd", "2d", "1/3", "2/3", 0.8412], ["Sn", "1b", 0, 0, 0.5], ["F", "3e", 0.5, 0, 0], ["F", "6i", 0.1716, 0.8284, 0.6749]], "relaxed_in": "r²SCAN", "starting_structure": "a calculated one from the Alexandria database"}, "ground_state": {"method": "r²SCAN", "program": "dft", "energy_above_hull_meV_per_atom": 44, "band_gap_eV": 2.86, "band_gap_with_spin_orbit_eV": 2.85, "magnetic_order": "none"}, "run_times": {"this_property": ["HSE06 single point with band energies (15 atoms, 36 k-points, bands at 4 k-points): 15 s on 16 vCPUs (AMD EPYC).", "HSE06 single point (15 atoms, 18 k-points): 13 s on 16 vCPUs (Intel Xeon).", "HSE06+SOC single point (15 atoms, 18 k-points): 34 s on 16 vCPUs (AMD EPYC).", "Together these used 17 vCPU-minutes."]}}